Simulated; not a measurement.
{"series": "A molecule breaks one of its bonds on a bare surface (the etchant: O₃)", "what_changes": "the surface and its site", "about": "These values are gathered from the members' own records, and the series may have further members that aren't given here. A pair of members is compared in the methods that have both. The methods disagree on it if two put it in opposite orders, each by more than any stated margin, and it's otherwise too close to tell if one is within that margin. Signs are counted likewise. A percentage is null where the mean size is within the margin. Agreement between methods doesn't show that they're right.", "quantities": [{"quantity": "the barrier from the lowest earlier minimum on the surface to the saddle, in eV", "methods_and_checks": [{"for": ["a free monolayer of MoS₂", "a free monolayer of MoS₂, with one top S in 16 missing", "a free monolayer of WSe₂", "a free monolayer of WS₂", "bare diamond(100), with symmetric dimers (2×1)"], "about": "Plane-wave PAW DFT on slabs in the DFT code, with no zero-point terms. A learned potential proposed the structures, r²SCAN+rVV10 converged them, and any other method is a single point on those. This sort of step hasn't been checked against measurements. Where 17 saddles from the same search were set against experiments, mostly for small molecules on silicon and metals, r²SCAN+rVV10's energy from the gas was off by 0.38 eV on average (70% of their mean size), and too low in 16. RPBE has no dispersion term, so can put a state that dispersion binds, as it does a large adsorbed molecule, far too high. The methods' agreement is therefore also counted without it."}, {"for": ["a free sheet of graphene", "bare Ir(111)", "bare Ru(0001)", "bare Ru(10-10)", "bare TiN(100)", "bare TiN(111), ending in Ti", "bare W(110)", "bare cubic TaN(100), distorted", "bare θ-TaN(0001), ending in Ta"], "about": "Plane-wave PAW DFT on slabs in the DFT code, with no zero-point terms. A learned potential proposed the structures, r²SCAN+rVV10 converged them, and any other method is a single point on those. This sort of step hasn't been checked against measurements. Where 17 saddles from the same search were set against experiments, mostly for small molecules on silicon and metals, r²SCAN+rVV10's energy from the gas was off by 0.38 eV on average (70% of their mean size), and too low in 16. In a related check of 14 measured bonds of H, O, Cl and I atoms to metals, r²SCAN+rVV10 overbound by a mean 12% (28% in the four with a halogen), where RPBE erred by 5%. RPBE has no dispersion term, so can put a state that dispersion binds, as it does a large adsorbed molecule, far too high. The methods' agreement is therefore also counted without it."}], "members": [{"member": "a free monolayer of MoS₂", "note": "Its own record lists a doubt.", "r²SCAN+rVV10": 0.59, "HSE06-D3(BJ)": 0.86, "rev-vdW-DF2": 0.56, "RPBE": 0.7}, {"member": "a free monolayer of MoS₂, with one top S in 16 missing", "note": "A path with no barrier was found."}, {"member": "a free monolayer of WSe₂", "note": "Its own record lists a doubt.", "r²SCAN+rVV10": 0.7, "HSE06-D3(BJ)": 0.9, "rev-vdW-DF2": 0.67, "RPBE": 0.72}, {"member": "a free monolayer of WS₂", "note": "Its own record lists a doubt.", "r²SCAN+rVV10": 0.68, "HSE06-D3(BJ)": 0.97, "rev-vdW-DF2": 0.64, "RPBE": 0.76}, {"member": "a free sheet of graphene", "note": "Its own record lists a doubt.", "r²SCAN+rVV10": 0.75, "rev-vdW-DF2": 0.83, "RPBE": 1.08}, {"member": "bare Ir(111)", "note": "A path with no barrier was found."}, {"member": "bare Ru(0001)", "note": "A path with no barrier was found."}, {"member": "bare Ru(10-10)", "note": "A path with no barrier was found."}, {"member": "bare TiN(100)", "r²SCAN+rVV10": 0.06, "rev-vdW-DF2": 0.0, "RPBE": -0.02}, {"member": "bare TiN(111), ending in Ti", "note": "A path with no barrier was found."}, {"member": "bare W(110)", "note": "A path with no barrier was found."}, {"member": "bare cubic TaN(100), distorted", "note": "A path with no barrier was found."}, {"member": "bare diamond(100), with symmetric dimers (2×1)", "note": "A path with no barrier was found."}, {"member": "bare θ-TaN(0001), ending in Ta", "note": "A path with no barrier was found."}], "agreement": {"margin": 0.03, "all methods but RPBE": {"on_each_member's_sign": {"agree": 4, "disagree": 0, "too_close_to_tell": 1}, "on_each_pair's_order": {"agree": 9, "disagree": 0, "too_close_to_tell": 1}}, "all methods": {"on_each_member's_sign": {"agree": 4, "disagree": 0, "too_close_to_tell": 1}, "on_each_pair's_order": {"agree": 8, "disagree": 0, "too_close_to_tell": 2}}, "rev-vdW-DF2 against r²SCAN+rVV10": {"on_each_member's_sign": {"agree": 4, "disagree": 0, "too_close_to_tell": 1}, "on_each_pair's_order": {"agree": 9, "disagree": 0, "too_close_to_tell": 1}, "mean_difference": -0.016, "mean_absolute_difference_as_percent_of_the_mean_size": 8.6, "mean_absolute_difference_in_changes_between_members_as_percent_of_their_mean_size": 19.5}, "HSE06-D3(BJ) against r²SCAN+rVV10": {"on_each_member's_sign": {"agree": 3, "disagree": 0}, "on_each_pair's_order": {"agree": 2, "disagree": 0, "too_close_to_tell": 1}, "mean_difference": 0.253, "mean_absolute_difference_as_percent_of_the_mean_size": 38.6, "mean_absolute_difference_in_changes_between_members_as_percent_of_their_mean_size": 81.8}, "RPBE against r²SCAN+rVV10": {"on_each_member's_sign": {"agree": 4, "disagree": 0, "too_close_to_tell": 1}, "on_each_pair's_order": {"agree": 8, "disagree": 0, "too_close_to_tell": 2}, "mean_difference": 0.092, "mean_absolute_difference_as_percent_of_the_mean_size": 22.3, "mean_absolute_difference_in_changes_between_members_as_percent_of_their_mean_size": 61.1}}}, {"quantity": "the largest rise on the whole way from the reactants to the products, any desorption included, in eV", "methods_and_checks": [{"for": ["a free monolayer of MoS₂", "a free monolayer of MoS₂, with one top S in 16 missing", "a free monolayer of WSe₂", "a free monolayer of WS₂", "bare diamond(100), with symmetric dimers (2×1)"], "about": "Plane-wave PAW DFT on slabs in the DFT code, with no zero-point terms. A learned potential proposed the structures, r²SCAN+rVV10 converged them, and any other method is a single point on those. This sort of step hasn't been checked against measurements. Where 17 saddles from the same search were set against experiments, mostly for small molecules on silicon and metals, r²SCAN+rVV10's energy from the gas was off by 0.38 eV on average (70% of their mean size), and too low in 16. RPBE has no dispersion term, so can put a state that dispersion binds, as it does a large adsorbed molecule, far too high. The methods' agreement is therefore also counted without it."}, {"for": ["a free sheet of graphene", "bare Ir(111)", "bare Ru(0001)", "bare Ru(10-10)", "bare TiN(100)", "bare TiN(111), ending in Ti", "bare W(110)", "bare cubic TaN(100), distorted", "bare θ-TaN(0001), ending in Ta"], "about": "Plane-wave PAW DFT on slabs in the DFT code, with no zero-point terms. A learned potential proposed the structures, r²SCAN+rVV10 converged them, and any other method is a single point on those. This sort of step hasn't been checked against measurements. Where 17 saddles from the same search were set against experiments, mostly for small molecules on silicon and metals, r²SCAN+rVV10's energy from the gas was off by 0.38 eV on average (70% of their mean size), and too low in 16. In a related check of 14 measured bonds of H, O, Cl and I atoms to metals, r²SCAN+rVV10 overbound by a mean 12% (28% in the four with a halogen), where RPBE erred by 5%. RPBE has no dispersion term, so can put a state that dispersion binds, as it does a large adsorbed molecule, far too high. The methods' agreement is therefore also counted without it."}], "members": [{"member": "a free monolayer of MoS₂", "note": "Its own record lists a doubt.", "r²SCAN+rVV10": 0.59, "HSE06-D3(BJ)": 0.86, "rev-vdW-DF2": 0.56, "RPBE": 0.8}, {"member": "a free monolayer of MoS₂, with one top S in 16 missing", "note": "No saddle was found. Its own record lists a doubt.", "r²SCAN+rVV10": 0.0}, {"member": "a free monolayer of WSe₂", "note": "Its own record lists a doubt.", "r²SCAN+rVV10": 0.7, "HSE06-D3(BJ)": 0.9, "rev-vdW-DF2": 0.67, "RPBE": 0.76}, {"member": "a free monolayer of WS₂", "note": "Its own record lists a doubt.", "r²SCAN+rVV10": 0.68, "HSE06-D3(BJ)": 0.97, "rev-vdW-DF2": 0.64, "RPBE": 0.86}, {"member": "a free sheet of graphene", "note": "Its own record lists a doubt.", "r²SCAN+rVV10": 0.75, "rev-vdW-DF2": 0.83, "RPBE": 1.08}, {"member": "bare Ir(111)", "note": "No saddle was found. Its own record lists a doubt.", "r²SCAN+rVV10": 0.0}, {"member": "bare Ru(0001)", "note": "No saddle was found. Its own record lists a doubt.", "r²SCAN+rVV10": 0.0}, {"member": "bare Ru(10-10)", "note": "No saddle was found. Its own record lists a doubt.", "r²SCAN+rVV10": 0.0}, {"member": "bare TiN(100)", "r²SCAN+rVV10": 0.06, "rev-vdW-DF2": 0.0, "RPBE": -0.02}, {"member": "bare TiN(111), ending in Ti", "note": "No saddle was found. Its own record lists a doubt.", "r²SCAN+rVV10": 0.0}, {"member": "bare W(110)", "note": "No saddle was found. Its own record lists a doubt.", "r²SCAN+rVV10": 0.0}, {"member": "bare cubic TaN(100), distorted", "note": "No saddle was found. Its own record lists a doubt. DFT also found a path with no barrier, whose end or products lie higher.", "r²SCAN+rVV10": 0.0}, {"member": "bare diamond(100), with symmetric dimers (2×1)", "note": "No saddle was found. Its own record lists a doubt.", "r²SCAN+rVV10": 0.0}, {"member": "bare θ-TaN(0001), ending in Ta", "note": "No saddle was found. Its own record lists a doubt.", "r²SCAN+rVV10": 0.0}], "agreement": {"margin": 0.03, "all methods but RPBE": {"on_each_member's_sign": {"agree": 4, "disagree": 0, "too_close_to_tell": 1}, "on_each_pair's_order": {"agree": 9, "disagree": 0, "too_close_to_tell": 1}}, "all methods": {"on_each_member's_sign": {"agree": 4, "disagree": 0, "too_close_to_tell": 1}, "on_each_pair's_order": {"agree": 8, "disagree": 1, "too_close_to_tell": 1}}, "rev-vdW-DF2 against r²SCAN+rVV10": {"on_each_member's_sign": {"agree": 4, "disagree": 0, "too_close_to_tell": 1}, "on_each_pair's_order": {"agree": 9, "disagree": 0, "too_close_to_tell": 1}, "mean_difference": -0.016, "mean_absolute_difference_as_percent_of_the_mean_size": 8.6, "mean_absolute_difference_in_changes_between_members_as_percent_of_their_mean_size": 19.5}, "HSE06-D3(BJ) against r²SCAN+rVV10": {"on_each_member's_sign": {"agree": 3, "disagree": 0}, "on_each_pair's_order": {"agree": 2, "disagree": 0, "too_close_to_tell": 1}, "mean_difference": 0.253, "mean_absolute_difference_as_percent_of_the_mean_size": 38.6, "mean_absolute_difference_in_changes_between_members_as_percent_of_their_mean_size": 81.8}, "RPBE against r²SCAN+rVV10": {"on_each_member's_sign": {"agree": 4, "disagree": 0, "too_close_to_tell": 1}, "on_each_pair's_order": {"agree": 8, "disagree": 1, "too_close_to_tell": 1}, "mean_difference": 0.14, "mean_absolute_difference_as_percent_of_the_mean_size": 30.9, "mean_absolute_difference_in_changes_between_members_as_percent_of_their_mean_size": 65.1}}}, {"quantity": "the saddle's energy from the gas, in eV", "methods_and_checks": [{"for": ["a free monolayer of MoS₂", "a free monolayer of MoS₂, with one top S in 16 missing", "a free monolayer of WSe₂", "a free monolayer of WS₂", "bare diamond(100), with symmetric dimers (2×1)"], "about": "Plane-wave PAW DFT on slabs in the DFT code, with no zero-point terms. A learned potential proposed the structures, r²SCAN+rVV10 converged them, and any other method is a single point on those. This sort of step hasn't been checked against measurements. Where 17 saddles from the same search were set against experiments, mostly for small molecules on silicon and metals, r²SCAN+rVV10's energy from the gas was off by 0.38 eV on average (70% of their mean size), and too low in 16. RPBE has no dispersion term, so can put a state that dispersion binds, as it does a large adsorbed molecule, far too high. The methods' agreement is therefore also counted without it."}, {"for": ["a free sheet of graphene", "bare Ir(111)", "bare Ru(0001)", "bare Ru(10-10)", "bare TiN(100)", "bare TiN(111), ending in Ti", "bare W(110)", "bare cubic TaN(100), distorted", "bare θ-TaN(0001), ending in Ta"], "about": "Plane-wave PAW DFT on slabs in the DFT code, with no zero-point terms. A learned potential proposed the structures, r²SCAN+rVV10 converged them, and any other method is a single point on those. This sort of step hasn't been checked against measurements. Where 17 saddles from the same search were set against experiments, mostly for small molecules on silicon and metals, r²SCAN+rVV10's energy from the gas was off by 0.38 eV on average (70% of their mean size), and too low in 16. In a related check of 14 measured bonds of H, O, Cl and I atoms to metals, r²SCAN+rVV10 overbound by a mean 12% (28% in the four with a halogen), where RPBE erred by 5%. RPBE has no dispersion term, so can put a state that dispersion binds, as it does a large adsorbed molecule, far too high. The methods' agreement is therefore also counted without it."}], "members": [{"member": "a free monolayer of MoS₂", "note": "Its own record lists a doubt.", "r²SCAN+rVV10": 0.32, "HSE06-D3(BJ)": 0.69, "rev-vdW-DF2": 0.31, "RPBE": 0.8}, {"member": "a free monolayer of MoS₂, with one top S in 16 missing", "note": "A path with no barrier was found."}, {"member": "a free monolayer of WSe₂", "note": "Its own record lists a doubt.", "r²SCAN+rVV10": 0.36, "HSE06-D3(BJ)": 0.71, "rev-vdW-DF2": 0.34, "RPBE": 0.76}, {"member": "a free monolayer of WS₂", "note": "Its own record lists a doubt.", "r²SCAN+rVV10": 0.41, "HSE06-D3(BJ)": 0.79, "rev-vdW-DF2": 0.38, "RPBE": 0.86}, {"member": "a free sheet of graphene", "note": "Its own record lists a doubt.", "r²SCAN+rVV10": 0.35, "rev-vdW-DF2": 0.43, "RPBE": 1.0}, {"member": "bare Ir(111)", "note": "A path with no barrier was found."}, {"member": "bare Ru(0001)", "note": "A path with no barrier was found."}, {"member": "bare Ru(10-10)", "note": "A path with no barrier was found."}, {"member": "bare TiN(100)", "r²SCAN+rVV10": -4.91, "rev-vdW-DF2": -4.35, "RPBE": -3.67}, {"member": "bare TiN(111), ending in Ti", "note": "A path with no barrier was found."}, {"member": "bare W(110)", "note": "A path with no barrier was found."}, {"member": "bare cubic TaN(100), distorted", "note": "A path with no barrier was found."}, {"member": "bare diamond(100), with symmetric dimers (2×1)", "note": "A path with no barrier was found."}, {"member": "bare θ-TaN(0001), ending in Ta", "note": "A path with no barrier was found."}], "agreement": {"margin": 0.03, "all methods but RPBE": {"on_each_member's_sign": {"agree": 5, "disagree": 0}, "on_each_pair's_order": {"agree": 6, "disagree": 1, "too_close_to_tell": 3}}, "all methods": {"on_each_member's_sign": {"agree": 5, "disagree": 0}, "on_each_pair's_order": {"agree": 6, "disagree": 2, "too_close_to_tell": 2}}, "rev-vdW-DF2 against r²SCAN+rVV10": {"on_each_member's_sign": {"agree": 5, "disagree": 0}, "on_each_pair's_order": {"agree": 6, "disagree": 1, "too_close_to_tell": 3}, "mean_difference": 0.116, "mean_absolute_difference_as_percent_of_the_mean_size": 11.0, "mean_absolute_difference_in_changes_between_members_as_percent_of_their_mean_size": 12.0}, "HSE06-D3(BJ) against r²SCAN+rVV10": {"on_each_member's_sign": {"agree": 3, "disagree": 0}, "on_each_pair's_order": {"agree": 2, "disagree": 0, "too_close_to_tell": 1}, "mean_difference": 0.367, "mean_absolute_difference_as_percent_of_the_mean_size": 100.9, "mean_absolute_difference_in_changes_between_members_as_percent_of_their_mean_size": 33.3}, "RPBE against r²SCAN+rVV10": {"on_each_member's_sign": {"agree": 5, "disagree": 0}, "on_each_pair's_order": {"agree": 6, "disagree": 2, "too_close_to_tell": 2}, "mean_difference": 0.644, "mean_absolute_difference_as_percent_of_the_mean_size": 50.7, "mean_absolute_difference_in_changes_between_members_as_percent_of_their_mean_size": 17.6}}}, {"quantity": "the adsorption energy, in eV", "methods_and_checks": [{"for": ["a free monolayer of MoS₂", "a free monolayer of WSe₂", "a free monolayer of WS₂"], "about": "Plane-wave PAW DFT on slabs in the DFT code, with no zero-point terms. A learned potential proposed the structures, r²SCAN+rVV10 converged them, and any other method is a single point on those. This sort of step hasn't been checked against measurements. Where 17 saddles from the same search were set against experiments, mostly for small molecules on silicon and metals, r²SCAN+rVV10's energy from the gas was off by 0.38 eV on average (70% of their mean size), and too low in 16. RPBE has no dispersion term, so can put a state that dispersion binds, as it does a large adsorbed molecule, far too high. The methods' agreement is therefore also counted without it."}, {"for": ["a free sheet of graphene", "bare Ir(111)", "bare TiN(100)", "bare cubic TaN(100), distorted"], "about": "Plane-wave PAW DFT on slabs in the DFT code, with no zero-point terms. A learned potential proposed the structures, r²SCAN+rVV10 converged them, and any other method is a single point on those. This sort of step hasn't been checked against measurements. Where 17 saddles from the same search were set against experiments, mostly for small molecules on silicon and metals, r²SCAN+rVV10's energy from the gas was off by 0.38 eV on average (70% of their mean size), and too low in 16. In a related check of 14 measured bonds of H, O, Cl and I atoms to metals, r²SCAN+rVV10 overbound by a mean 12% (28% in the four with a halogen), where RPBE erred by 5%. RPBE has no dispersion term, so can put a state that dispersion binds, as it does a large adsorbed molecule, far too high. The methods' agreement is therefore also counted without it."}], "members": [{"member": "a free monolayer of MoS₂", "note": "Its own record lists a doubt.", "r²SCAN+rVV10": -0.26, "HSE06-D3(BJ)": -0.17, "rev-vdW-DF2": -0.25, "RPBE": 0.1}, {"member": "a free monolayer of WSe₂", "note": "Its own record lists a doubt.", "r²SCAN+rVV10": -0.33, "HSE06-D3(BJ)": -0.18, "rev-vdW-DF2": -0.33, "RPBE": 0.04}, {"member": "a free monolayer of WS₂", "note": "Its own record lists a doubt.", "r²SCAN+rVV10": -0.27, "HSE06-D3(BJ)": -0.18, "rev-vdW-DF2": -0.25, "RPBE": 0.1}, {"member": "a free sheet of graphene", "note": "Its own record lists a doubt.", "r²SCAN+rVV10": -0.4, "rev-vdW-DF2": -0.4, "RPBE": -0.07}, {"member": "bare Ir(111)", "note": "Its own record lists a doubt.", "r²SCAN+rVV10": -2.9, "rev-vdW-DF2": -2.47, "RPBE": -1.5}, {"member": "bare TiN(100)", "r²SCAN+rVV10": -4.97, "rev-vdW-DF2": -4.36, "RPBE": -3.65}, {"member": "bare cubic TaN(100), distorted", "note": "Its own record lists a doubt.", "r²SCAN+rVV10": -5.93, "rev-vdW-DF2": -5.09, "RPBE": -4.16}], "agreement": {"margin": 0.03, "all methods but RPBE": {"on_each_member's_sign": {"agree": 7, "disagree": 0}, "on_each_pair's_order": {"agree": 18, "disagree": 0, "too_close_to_tell": 3}}, "all methods": {"on_each_member's_sign": {"agree": 4, "disagree": 3}, "on_each_pair's_order": {"agree": 18, "disagree": 0, "too_close_to_tell": 3}}, "rev-vdW-DF2 against r²SCAN+rVV10": {"on_each_member's_sign": {"agree": 7, "disagree": 0}, "on_each_pair's_order": {"agree": 20, "disagree": 0, "too_close_to_tell": 1}, "mean_difference": 0.273, "mean_absolute_difference_as_percent_of_the_mean_size": 12.7, "mean_absolute_difference_in_changes_between_members_as_percent_of_their_mean_size": 14.4}, "HSE06-D3(BJ) against r²SCAN+rVV10": {"on_each_member's_sign": {"agree": 3, "disagree": 0}, "on_each_pair's_order": {"agree": 0, "disagree": 0, "too_close_to_tell": 3}, "mean_difference": 0.11, "mean_absolute_difference_as_percent_of_the_mean_size": 38.4, "mean_absolute_difference_in_changes_between_members_as_percent_of_their_mean_size": 85.7}, "RPBE against r²SCAN+rVV10": {"on_each_member's_sign": {"agree": 4, "disagree": 3}, "on_each_pair's_order": {"agree": 20, "disagree": 0, "too_close_to_tell": 1}, "mean_difference": 0.846, "mean_absolute_difference_as_percent_of_the_mean_size": 39.3, "mean_absolute_difference_in_changes_between_members_as_percent_of_their_mean_size": 25.4}}}, {"quantity": "the reaction energy, in eV", "methods_and_checks": [{"for": ["a free monolayer of MoS₂", "a free monolayer of MoS₂, with one top S in 16 missing", "a free monolayer of WSe₂", "a free monolayer of WS₂", "bare diamond(100), with symmetric dimers (2×1)"], "about": "Plane-wave PAW DFT on slabs in the DFT code, with no zero-point terms. A learned potential proposed the structures, r²SCAN+rVV10 converged them, and any other method is a single point on those. This sort of step hasn't been checked against measurements. Where 17 saddles from the same search were set against experiments, mostly for small molecules on silicon and metals, r²SCAN+rVV10's energy from the gas was off by 0.38 eV on average (70% of their mean size), and too low in 16. RPBE has no dispersion term, so can put a state that dispersion binds, as it does a large adsorbed molecule, far too high. The methods' agreement is therefore also counted without it. A member's note names its product. In a plain one just one of the gas's bonds has parted, no halogen has taken the site of one of the surface's anions, and no two of those have bonded. A product that has reacted further can lie far lower, and so doesn't compare with plain ones."}, {"for": ["a free sheet of graphene", "bare Ir(111)", "bare Ru(0001)", "bare Ru(10-10)", "bare TiN(100)", "bare TiN(111), ending in Ti", "bare W(110)", "bare cubic TaN(100), distorted", "bare θ-TaN(0001), ending in Ta"], "about": "Plane-wave PAW DFT on slabs in the DFT code, with no zero-point terms. A learned potential proposed the structures, r²SCAN+rVV10 converged them, and any other method is a single point on those. This sort of step hasn't been checked against measurements. Where 17 saddles from the same search were set against experiments, mostly for small molecules on silicon and metals, r²SCAN+rVV10's energy from the gas was off by 0.38 eV on average (70% of their mean size), and too low in 16. In a related check of 14 measured bonds of H, O, Cl and I atoms to metals, r²SCAN+rVV10 overbound by a mean 12% (28% in the four with a halogen), where RPBE erred by 5%. RPBE has no dispersion term, so can put a state that dispersion binds, as it does a large adsorbed molecule, far too high. The methods' agreement is therefore also counted without it. A member's note names its product. In a plain one just one of the gas's bonds has parted, no halogen has taken the site of one of the surface's anions, and no two of those have bonded. A product that has reacted further can lie far lower, and so doesn't compare with plain ones."}], "members": [{"member": "a free monolayer of MoS₂", "note": "Its own record lists a doubt. Its path ends as O (on 1 S) + O₂ (near the surface, with no covalent bond to it).", "r²SCAN+rVV10": -2.48, "HSE06-D3(BJ)": -2.5, "rev-vdW-DF2": -1.96, "RPBE": -1.7}, {"member": "a free monolayer of MoS₂, with one top S in 16 missing", "note": "Its own record lists a doubt. Its path ends as O (on 3 Mo) + O₂ (near the surface, with no covalent bond to it).", "r²SCAN+rVV10": -6.29, "HSE06-D3(BJ)": -6.18, "rev-vdW-DF2": -5.66, "RPBE": -4.94, "ωB97M-V": -6.53}, {"member": "a free monolayer of WSe₂", "note": "Its own record lists a doubt. Its path ends as O (on 1 Se) + O₂ (near the surface, with no covalent bond to it). DFT also met a lower product, in which one of the gas's atoms lies under the surface, for a reaction energy of -2.25 eV in r²SCAN+rVV10.", "r²SCAN+rVV10": -1.48, "HSE06-D3(BJ)": -1.5, "rev-vdW-DF2": -1.02, "RPBE": -0.79}, {"member": "a free monolayer of WS₂", "note": "Its own record lists a doubt. Its path ends as O (on 1 S) + O₂ (near the surface, with no covalent bond to it).", "r²SCAN+rVV10": -2.34, "HSE06-D3(BJ)": -2.36, "rev-vdW-DF2": -1.81, "RPBE": -1.54}, {"member": "a free sheet of graphene", "note": "Its own record lists a doubt. Its path ends as O (on 2 C) + O₂ (near the surface, with no covalent bond to it).", "r²SCAN+rVV10": -0.89, "rev-vdW-DF2": -0.47, "RPBE": -0.12}, {"member": "bare Ir(111)", "note": "Its own record lists a doubt. Its path ends as O (on 1 Ir) + O₂ (on 2 Ir). It's to the lowest product found, which is at another bond or site than the path. The path's own is -3.96 eV in r²SCAN+rVV10. The lowest product found with no other bond of the gas parted is O (on 3 Ir) + O₂ (on 2 Ir).", "r²SCAN+rVV10": -5.14, "rev-vdW-DF2": -4.61, "RPBE": -3.58}, {"member": "bare Ru(0001)", "note": "Its own record lists a doubt. Its path ends as O (on 3 Ru) + O₂ (on 3 Ru).", "r²SCAN+rVV10": -7.19, "rev-vdW-DF2": -6.57, "RPBE": -5.39}, {"member": "bare Ru(10-10)", "note": "Its own record lists a doubt. Its path ends as O (on 2 Ru) + O₂ (on 2 Ru). It's to the lowest product found, which is at another bond or site than the path. The path's own is -7.12 eV in r²SCAN+rVV10. The lowest product found with no other bond of the gas parted is O (on 3 Ru) + O₂ (on 2 Ru). At another site the product's fragments didn't hold, but parted further as DFT relaxed them, for a reaction energy of -9.80 eV in r²SCAN+rVV10.", "r²SCAN+rVV10": -7.28, "rev-vdW-DF2": -6.91, "RPBE": -5.94}, {"member": "bare TiN(100)", "note": "Its path ends as O (on 1 Ti) + O₂ (on 2 Ti). It's to the lowest product found, which is at another bond or site than the path. The path's own is -8.03 eV in r²SCAN+rVV10. The lowest product found with no other bond of the gas parted is another form of O (on 1 Ti) + O₂ (on 2 Ti).", "r²SCAN+rVV10": -8.21, "rev-vdW-DF2": -7.3, "RPBE": -6.7}, {"member": "bare TiN(111), ending in Ti", "note": "Its own record lists a doubt. The value isn't for a plain product, since two of the gas's bonds have parted. A separate search gave no usable product with just one of the gas's bonds parted. Its path ends as 3 O (each on 3 Ti). It's to the lowest product found, which is at another bond or site than the path. The path's own is -17.87 eV in r²SCAN+rVV10. The lowest product found with the same fragments as the path's end is another form of 3 O (each on 3 Ti).", "r²SCAN+rVV10": -19.23, "rev-vdW-DF2": -18.33, "RPBE": -16.77}, {"member": "bare W(110)", "note": "Its own record lists a doubt. The value isn't for a plain product, since two of the gas's bonds have parted. Its path ends as 3 O (each on 3 W). It's to the lowest product found, which is at another bond or site than the path. The path's own is -14.95 eV in r²SCAN+rVV10. The lowest product found with the same fragments as the path's end is another form of 3 O (each on 3 W). The lowest product found with just one bond parted gives -7.80 eV in r²SCAN+rVV10, but has its O₂ on end or unbound.", "r²SCAN+rVV10": -15.34, "rev-vdW-DF2": -14.28, "RPBE": -12.92}, {"member": "bare cubic TaN(100), distorted", "note": "Its own record lists a doubt. Its path ends as O (on 1 Ta) + O₂ (on 2 Ta). It's to the lowest product found, which is at another bond or site than the path. The path's own is -9.87 eV in r²SCAN+rVV10. The lowest product found with no other bond of the gas parted and the slab much as it was is another form of O (on 1 Ta) + O₂ (on 2 Ta). DFT also met a lower product, in which the slab has rebuilt, with its atoms moving by up to 1.3 Å, for a reaction energy of -11.05 eV in r²SCAN+rVV10.", "r²SCAN+rVV10": -10.27, "rev-vdW-DF2": -9.38, "RPBE": -8.62}, {"member": "bare diamond(100), with symmetric dimers (2×1)", "note": "Its own record lists a doubt. Its path ends as O (on 1 C) + O₂ (on 1 C). It's to the lowest product found, which is at another bond or site than the path. The path's own is -4.75 eV in r²SCAN+rVV10. The lowest product found with no other bond of the gas parted is O (on 2 C) + O₂ (on 2 C).", "r²SCAN+rVV10": -6.71, "HSE06-D3(BJ)": -6.98, "rev-vdW-DF2": -6.19, "RPBE": -5.44}, {"member": "bare θ-TaN(0001), ending in Ta", "note": "Its own record lists a doubt. The value isn't for a plain product, since two of the gas's bonds have parted. Its path ends as O (on 3 Ta) + O₂ (near the surface, with no covalent bond to it). It's to the lowest product found, which has other fragments than the path's end. The path's own is -7.76 eV in r²SCAN+rVV10. The lowest product found in which two of the gas's bonds have parted is 3 O (each on 3 Ta). The lowest product found with just one bond parted gives -7.76 eV in r²SCAN+rVV10, but has its O₂ on end or unbound.", "r²SCAN+rVV10": -19.0, "rev-vdW-DF2": -17.72, "RPBE": -16.18}], "agreement": {"margin": 0.03, "all methods but RPBE": {"on_each_member's_sign": {"agree": 14, "disagree": 0}, "on_each_pair's_order": {"agree": 91, "disagree": 0}}, "all methods": {"on_each_member's_sign": {"agree": 14, "disagree": 0}, "on_each_pair's_order": {"agree": 90, "disagree": 1}}, "rev-vdW-DF2 against r²SCAN+rVV10": {"on_each_member's_sign": {"agree": 14, "disagree": 0}, "on_each_pair's_order": {"agree": 91, "disagree": 0}, "mean_difference": 0.689, "mean_absolute_difference_as_percent_of_the_mean_size": 8.6, "mean_absolute_difference_in_changes_between_members_as_percent_of_their_mean_size": 4.5}, "HSE06-D3(BJ) against r²SCAN+rVV10": {"on_each_member's_sign": {"agree": 5, "disagree": 0}, "on_each_pair's_order": {"agree": 10, "disagree": 0}, "mean_difference": -0.044, "mean_absolute_difference_as_percent_of_the_mean_size": 2.3, "mean_absolute_difference_in_changes_between_members_as_percent_of_their_mean_size": 5.3}, "RPBE against r²SCAN+rVV10": {"on_each_member's_sign": {"agree": 14, "disagree": 0}, "on_each_pair's_order": {"agree": 90, "disagree": 1}, "mean_difference": 1.52, "mean_absolute_difference_as_percent_of_the_mean_size": 19.0, "mean_absolute_difference_in_changes_between_members_as_percent_of_their_mean_size": 11.4}}}]}